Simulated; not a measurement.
{"formula": "CrNi2Rh", "space_group": "P4/mmm", "property": "Bader charges", "method": {"name": "r²SCAN, with Bader's analysis of the density", "program": "our DFT code", "known_error": "In our tests on over 100 crystals, our DFT code's and VASP's mean charges of an element differed by 0.01 e in the median, and by about 0.3 e at most, in perchlorates, where our DFT code's match a calculation with all the electrons."}, "notes": ["A Bader charge is not an oxidation state: in a salt it's usually smaller, and in an alloy it also counts how the atoms share the space.", "Our own script averages the atoms' charges, and gives any maximum of the density on a bond between two like atoms of a non-metal or metalloid to those atoms.", "Electrons between the atoms, as in an electride, count as an atom's unless the density has a maximum there.", "The remaining notes are on the crystal's structure and ground state.", "r²SCAN puts the magnetic metals Cr, Fe and Co too low in energy beside many of their compounds, so one that has been made can seem unstable, most of all where that element is among its competing phases.", "r²SCAN can give a metal moments that are too large, or that the real one lacks, and can choose the wrong order."], "structure": {"cell": {"a": 3.61, "c": 3.669}, "sites": [["Cr", "1a", 0, 0, 0], ["Ni", "2e", 0, 0.5, 0.5], ["Rh", "1c", 0.5, 0.5, 0]], "relaxed_in": "r²SCAN", "starting_structure": "a calculated one from the Alexandria database"}, "values": {"mean_charges_e": {"Cr": 0.91, "Ni": -0.14, "Rh": -0.63}, "mean_basin_volumes_Å3": {"Cr": 9.7, "Ni": 11.3, "Rh": 15.4}}, "ground_state": {"method": "r²SCAN", "program": "our DFT code", "energy_above_hull_meV_per_atom": 41, "magnetic_order": "ferrimagnetic"}, "run_times": {"this_property": ["Our DFT code, r²SCAN single point with Bader charges (4 atoms, 4,212 k-points, spin-polarised): 91 s on 4 vCPUs (AMD EPYC)."]}}